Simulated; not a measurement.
{"formula": "LaAg2Al10", "space_group": "Fmmm", "property": "plasma frequency and Fermi velocity", "method": {"name": "r²SCAN", "program": "The DFT code and BoltzTraP2 26.3.1", "known_error": "In our tests on 28 metals, its plasma frequencies missed the measured ones by 13% in the median and were mostly too high, most of all in the magnets Fe and FeSn, at 1.7 and 2.6 times the measured."}, "notes": ["BoltzTraP2 interpolated the bands from 2835 irreducible k-points. The sums over the Fermi surface are at 300 K, without spin–orbit coupling. The plasma frequency is Drude's, unscreened. All electrons are taken to have one mean free path λ, which isn't calculated. Correlations that make electrons heavier are left out."], "values": {"plasma_frequency_eV": 6.15, "rms_fermi_velocity_1e5_m_per_s": 8.5, "resistivity_times_mean_free_path_1e-16_ohm_m2": 11.7, "lowest_plasma_frequency_eV": 4.7, "highest_plasma_frequency_eV": 7.43, "resistivity_times_mean_free_path_along_best_axis_1e-16_ohm_m2": 8.43, "resistivity_times_mean_free_path_along_worst_axis_1e-16_ohm_m2": 17.7}, "structure": {"cell": {"a": 5.366, "b": 12.775, "c": 13.59}, "sites": [["La", "4a", 0, 0, 0], ["Ag", "8d", 0.25, 0, 0.25], ["Al", "8e", 0.25, 0.25, 0], ["Al", "16m", 0, 0.112, 0.3873], ["Al", "16m", 0, 0.1802, 0.1767]], "relaxed_in": "r²SCAN", "starting_structure": "a calculated one from the Alexandria database"}, "ground_state": {"method": "r²SCAN", "program": "dft", "energy_above_hull_meV_per_atom": 47, "magnetic_order": "none"}, "notes_on_the_results": {"notes": ["The plasma frequency is 7.43 eV along c, 6.02 along a and 4.70 along b, with a root mean square of 6.15. On their own k-mesh, these sums have 0.36 states per eV and atom at the Fermi level.", "The resistivity times λ is 8.43 × 10⁻¹⁶ Ω m² along c, 12.5 along a and 17.7 along b, with a harmonic mean of 11.7."]}, "run_times": {"this_property": ["r²SCAN single point with band energies, 10 runs (13 atoms, 180 k-points): from 9 s (bands at 69 k-points) to 34 s (bands at 1,418 k-points) on 16 vCPUs (AMD EPYC), summing to 2.9 min.", "BoltzTraP2, band interpolation and Boltzmann transport, 5 runs (13 atoms, 7 bands): from 9 s (69 irreducible k-points) to 89 s (2,835 irreducible k-points) on 4 vCPUs (AMD EPYC), summing to 2.5 min.", "Together these used 57 vCPU-minutes."]}}